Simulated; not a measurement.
{"material": "RuB₂ on ZnO(0001)", "family": "contacts to zinc oxide and gallium oxide", "design": {"semiconductor": "ZnO", "face": "(0001)", "contact": "RuB2"}, "name": "RuB₂ on ZnO(0001)", "semiconductor": "ZnO", "semiconductor_face": "(0001)", "contact": "RuB2", "contact_structure": "relaxed from COD 1510818", "contact_space_group": "Pmmn", "spin": "none, so any magnetic order is left out", "terminating_element": null, "segregated_element": null, "method": "Periodic cells of alternating semiconductor and contact, each with two interfaces and its own orientation of the contact, which takes the strain. The learned potential PET-MAD chose each cell's endings and arrangement. Our DFT code then relaxed all but the semiconductor's middle in r²SCAN (PAW, 480 eV). A barrier joins r²SCAN's Fermi level to the bulk's HSE06 band edges through the electrostatic potential in that middle, with spin–orbit coupling in the valence edge. It is the named face's, and the interface energy is the mean of that face's and the opposite one's. The interface energy is against the bulk semiconductor and the strained contact, whose strain energy is the learned potential's, at the chemical potentials given, which are in the middle of any range that is left free, and against the pure element for any added atoms. That with no reservoir has each cell at the potentials that favour it least, of those that the two crystals allow. A relaxation has settled once its forces are under 0.12 eV/Å and the next step promises under 0.03 eV, or once they are under 0.35 eV/Å and two steps have gained under 0.03 eV.", "check_against_measurements": {"summary": "This method failed its comparison with measurements on such contacts. Against published electron barriers of 28 contacts on ZnO and β-Ga₂O₃, it was 0.57 eV off (root mean square), and 0.28 eV too low on average. The difference between two contacts was 0.75 eV off, which is worse than the 0.25 eV of predicting none, as it makes barriers vary with the metal far more than measured ones do. Compounds and interface energies are unchecked. That comparison came before the search was made to favour stoichiometric faces, and a rerun of most of its cases was still worse than predicting none. The calculated gaps of ZnO and β-Ga₂O₃ are only 2.50 and 4.19 eV, against a measured 3.35 (as quoted in Allen's thesis, University of Canterbury, 2008) and 4.88 (as quoted by Mock et al., Physical Review B 96, 245205, 2017), so hole barriers are probably too low. So these values are this method's, and aren't known to be a real contact's.", "properties": {}}, "notes": ["on this polar face the barrier is rough, as the potential's slope in the semiconductor's middle is followed in a straight line to the face", "every interface is clean and at 0 K; the search lets the outer 3 to 4 Å of each crystal mix, which for a reactive metal can take up most or all of the contact, as that may be only 11 Å thick", "the search is short and can miss the lowest arrangement, and the barriers have no image lowering or band bending", "the k-mesh is shifted to leave out the zone's centre, so states at a band's very edge aren't sampled; a negative barrier means that the Fermi level lies in the band, and its size is rough", "VASP supplied the band edges' small steps from the k-mesh to the true extrema, and the spin–orbit shift", "in choosing the cells, any more or less O than a stoichiometric face has was priced at whichever end of the semiconductor's range of chemical potentials favours it least", "the search could add or remove outer atoms, so the element that meets the contact needn't be the one that usually ends this face"], "caution": "Some of these results are doubtful; see the notes after them.", "electron_barrier_eV": -1.38, "hole_barrier_eV": 3.88, "hse06_band_gap_eV": 2.5, "interface_energy_J_per_m2": 0.37, "interface_energy_with_no_reservoir_J_per_m2": 1.9, "values_are": "means over the cells", "cells_without_a_result": 0, "barrier_standard_error_eV": 0.23, "barrier_standard_error_is": "from these cells' scatter", "chemical_potentials_against_the_elements_eV": {"Zn": -1.64, "O": -1.64, "Ru": -0.47, "B": -0.23}, "cells": [{"contact_face": "(001)", "contact_strains_percent": [4.6, -2.2], "area_angstrom2": 27.3, "formula": "B32O27Ru16Zn24", "electron_barrier_eV": -1.76, "hole_barrier_eV": 4.26, "interface_energy_J_per_m2": 0.22, "rough_electron_barrier_at_the_opposite_face_eV": 1.25, "depth_of_the_deepest_atom_whose_bonding_differs_from_the_bulks_angstrom": 5.1, "k_mesh": [6, 6, 1], "largest_force_eV_per_angstrom": 0.063, "relaxation_settled": true, "thickest_mixed_layer_angstrom": 1.6, "contact_atoms": 48, "contact_atoms_over_3.6_angstrom_from_the_semiconductors": 31, "structure_from_the_learned_potential": {"lattice_angstrom": [[0.0, 5.61, 0.0], [-4.858, -2.805, 0.0], [-1.103, -0.565, 40.877]], "species": ["B", "B", "B", "B", "Ru", "Ru", "Ru", "Ru", "Zn", "B", "B", "B", "O", "O", "O", "Zn", "Zn", "O", "O", "O", "Zn", "Zn", "Zn", "O", "O", "O", "Zn", "Zn", "Zn", "O", "O", "O", "Zn", "Zn", "Zn", "O", "O", "O", "Zn", "Zn", "Zn", "O", "O", "O", "Zn", "Zn", "Zn", "O", "O", "O", "Zn", "Zn", "Zn", "Zn", "Zn", "O", "O", "Zn", "O", "B", "O", "O", "O", "B", "B", "B", "B", "Ru", "Ru", "Ru", "Ru", "B", "B", "B", "B", "B", "B", "B", "B", "Ru", "Ru", "Ru", "Ru", "B", "B", "B", "B", "B", "B", "B", "B", "Ru", "Ru", "Ru", "Ru", "B", "B", "B", "B"], "cartesian_positions_angstrom": [[-3.115, 2.439, -15.654], [-1.629, -0.105, -15.654], [-0.68, 3.888, -15.609], [-4.054, -1.564, -15.596], [-3.584, 0.43, -14.867], [-1.157, 1.899, -14.856], [-1.196, 4.752, -13.642], [-3.531, 3.208, -13.608], [-2.464, 1.184, -12.635], [-3.008, -0.929, -12.372], [-1.598, 3.243, -12.355], [-0.013, 5.561, -12.121], [-3.196, -0.385, -11.125], [-1.314, 2.92, -11.072], [-0.209, 0.113, -10.82], [-4.802, -0.888, -10.067], [-1.609, 4.625, -9.986], [-4.853, -0.92, -8.184], [-1.628, 4.665, -8.125], [-3.238, 1.866, -8.122], [-4.799, 2.786, -7.528], [-1.67, 2.756, -7.502], [-3.247, 0.065, -7.496], [-3.24, -0.007, -5.524], [-0.007, 0.008, -5.545], [-1.612, 2.807, -5.528], [-0.001, 1.866, -4.903], [-1.616, 4.675, -4.91], [-3.243, 1.872, -4.913], [0.0, 1.87, -2.929], [-1.619, 4.675, -2.929], [-3.239, 1.87, -2.929], [-3.239, 0.0, -2.296], [0.0, 0.0, -2.296], [-1.619, 2.805, -2.296], [-3.239, 0.0, -0.316], [0.0, 0.0, -0.316], [-1.619, 2.805, -0.316], [0.0, 1.87, 0.316], [-1.619, 4.675, 0.316], [-3.239, 1.87, 0.316], [0.0, 1.87, 2.296], [-1.619, 4.675, 2.296], [-3.239, 1.87, 2.296], [-3.239, 0.0, 2.929], [0.0, 0.0, 2.929], [-1.619, 2.805, 2.929], [-3.268, -0.007, 4.941], [-0.001, -0.001, 4.939], [-1.609, 2.807, 4.91], [-0.014, 1.891, 5.687], [-1.647, 4.67, 5.482], [-3.217, 1.864, 5.486], [-4.824, -2.529, 7.57], [-1.28, 2.676, 7.814], [-3.169, 1.978, 7.553], [-1.575, 4.67, 7.552], [-3.115, 0.089, 8.101], [-4.664, -0.117, 9.253], [-4.669, -0.105, 10.603], [-1.026, 2.61, 11.266], [-3.453, -0.018, 11.272], [-4.679, 2.703, 12.253], [-1.171, 2.409, 12.597], [-3.31, 0.196, 12.602], [-4.159, 1.879, 13.242], [-0.346, 0.717, 13.242], [-2.247, 1.304, 14.021], [-4.678, -0.095, 14.128], [-4.682, 2.704, 15.307], [-2.25, 4.106, 15.322], [-2.711, 2.113, 16.069], [-1.791, 0.491, 16.07], [-4.204, -0.92, 16.103], [-0.3, 3.523, 16.102], [-1.778, 3.28, 17.201], [-4.201, 1.882, 17.219], [-0.301, 0.723, 17.22], [-2.726, -0.674, 17.202], [-4.681, -0.101, 18.062], [-2.252, 1.302, 18.052], [-4.687, 2.702, 19.283], [-2.258, 4.106, 19.27], [-0.3, 3.521, 20.115], [-2.728, 2.119, 20.111], [-4.211, -0.922, 20.114], [-1.785, 0.482, 20.112], [-1.783, 3.288, 21.22], [-4.211, 1.884, 21.225], [-0.301, 0.718, 21.225], [-2.728, -0.683, 21.223], [-4.686, -0.105, 22.063], [-2.254, 1.304, 22.063], [-4.69, 2.7, 23.276], [-2.263, 4.109, 23.276], [-0.312, 3.517, 24.126], [-2.725, 2.137, 24.126], [-4.221, -0.943, 24.122], [-1.774, 0.487, 24.13]]}, "structure_relaxed_in_r2scan": {"lattice_angstrom": [[0.0, 5.61, 0.0], [-4.858, -2.805, 0.0], [-1.113, -0.573, 40.866]], "species": ["B", "B", "B", "B", "Ru", "Ru", "Ru", "Ru", "Zn", "B", "B", "B", "O", "O", "O", "Zn", "Zn", "O", "O", "O", "Zn", "Zn", "Zn", "O", "O", "O", "Zn", "Zn", "Zn", "O", "O", "O", "Zn", "Zn", "Zn", "O", "O", "O", "Zn", "Zn", "Zn", "O", "O", "O", "Zn", "Zn", "Zn", "O", "O", "O", "Zn", "Zn", "Zn", "Zn", "Zn", "O", "O", "Zn", "O", "B", "O", "O", "O", "B", "B", "B", "B", "Ru", "Ru", "Ru", "Ru", "B", "B", "B", "B", "B", "B", "B", "B", "Ru", "Ru", "Ru", "Ru", "B", "B", "B", "B", "B", "B", "B", "B", "Ru", "Ru", "Ru", "Ru", "B", "B", "B", "B"], "cartesian_positions_angstrom": [[-3.121, 2.469, -15.655], [-1.598, -0.114, -15.661], [-0.674, 3.915, -15.621], [-4.039, -1.558, -15.613], [-3.562, 0.447, -14.881], [-1.156, 1.91, -14.863], [-1.192, 4.752, -13.645], [-3.552, 3.23, -13.619], [-2.491, 1.196, -12.606], [-2.97, -0.944, -12.324], [-1.66, 3.279, -12.31], [-0.016, 5.544, -12.111], [-3.178, -0.341, -11.095], [-1.365, 2.883, -11.036], [-0.162, 0.08, -10.784], [-4.797, -0.898, -10.092], [-1.586, 4.619, -9.988], [-4.856, -0.922, -8.19], [-1.63, 4.661, -8.115], [-3.24, 1.862, -8.072], [-4.807, 2.793, -7.534], [-1.661, 2.755, -7.506], [-3.252, 0.05, -7.501], [-3.241, -0.012, -5.516], [-0.009, 0.008, -5.538], [-1.61, 2.805, -5.519], [-0.001, 1.865, -4.908], [-1.616, 4.674, -4.917], [-3.244, 1.871, -4.93], [0.0, 1.87, -2.929], [-1.619, 4.675, -2.929], [-3.239, 1.87, -2.929], [-3.239, 0.0, -2.296], [0.0, 0.0, -2.296], [-1.619, 2.805, -2.296], [-3.239, 0.0, -0.316], [0.0, 0.0, -0.316], [-1.619, 2.805, -0.316], [0.0, 1.87, 0.316], [-1.619, 4.675, 0.316], [-3.239, 1.87, 0.316], [0.0, 1.87, 2.296], [-1.619, 4.675, 2.296], [-3.239, 1.87, 2.296], [-3.239, 0.0, 2.929], [0.0, 0.0, 2.929], [-1.619, 2.805, 2.929], [-3.26, -0.015, 4.948], [0.018, -0.01, 4.935], [-1.579, 2.8, 4.929], [0.004, 1.874, 5.7], [-1.629, 4.672, 5.49], [-3.197, 1.861, 5.491], [-4.796, -2.525, 7.593], [-1.358, 2.729, 7.92], [-3.151, 1.955, 7.562], [-1.558, 4.701, 7.562], [-3.145, 0.049, 8.11], [-4.716, -0.107, 9.22], [-4.712, -0.082, 10.592], [-1.075, 2.642, 11.22], [-3.48, 0.0, 11.204], [-4.691, 2.713, 12.199], [-1.189, 2.402, 12.573], [-3.348, 0.226, 12.561], [-4.159, 1.85, 13.155], [-0.366, 0.772, 13.153], [-2.263, 1.305, 13.984], [-4.69, -0.096, 14.102], [-4.689, 2.707, 15.266], [-2.259, 4.108, 15.295], [-2.711, 2.105, 16.048], [-1.809, 0.502, 16.048], [-4.215, -0.903, 16.089], [-0.303, 3.511, 16.09], [-1.783, 3.28, 17.168], [-4.21, 1.876, 17.198], [-0.31, 0.732, 17.198], [-2.736, -0.672, 17.168], [-4.688, -0.099, 18.064], [-2.26, 1.304, 18.047], [-4.687, 2.706, 19.252], [-2.258, 4.108, 19.245], [-0.305, 3.53, 20.095], [-2.732, 2.128, 20.091], [-4.209, -0.925, 20.094], [-1.786, 0.48, 20.091], [-1.782, 3.283, 21.198], [-4.213, 1.881, 21.2], [-0.305, 0.724, 21.198], [-2.733, -0.675, 21.199], [-4.688, -0.103, 22.046], [-2.257, 1.306, 22.045], [-4.688, 2.707, 23.236], [-2.256, 4.111, 23.231], [-0.311, 3.524, 24.108], [-2.734, 2.149, 24.11], [-4.208, -0.944, 24.103], [-1.776, 0.491, 24.116]]}}, {"contact_face": "(011)", "contact_strains_percent": [5.3, -2.2], "area_angstrom2": 36.3, "formula": "B33O36Ru16Zn32", "electron_barrier_eV": -1.43, "hole_barrier_eV": 3.93, "interface_energy_J_per_m2": 0.24, "rough_electron_barrier_at_the_opposite_face_eV": 0.52, "depth_of_the_deepest_atom_whose_bonding_differs_from_the_bulks_angstrom": 5.5, "k_mesh": [6, 4, 1], "largest_force_eV_per_angstrom": 0.066, "relaxation_settled": true, "thickest_mixed_layer_angstrom": 0.4, "contact_atoms": 49, "contact_atoms_over_3.6_angstrom_from_the_semiconductors": 27, "structure_from_the_learned_potential": {"lattice_angstrom": [[0.0, 5.61, 0.0], [-6.478, 0.0, 0.0], [-0.389, 2.492, 35.207]], "species": ["B", "B", "B", "B", "B", "B", "Ru", "Ru", "Ru", "Ru", "B", "B", "B", "Zn", "O", "O", "O", "O", "Zn", "Zn", "Zn", "O", "O", "O", "O", "Zn", "Zn", "Zn", "Zn", "O", "O", "O", "O", "Zn", "Zn", "Zn", "Zn", "O", "O", "O", "O", "Zn", "Zn", "Zn", "Zn", "O", "O", "O", "O", "Zn", "Zn", "Zn", "Zn", "O", "O", "O", "O", "Zn", "Zn", "Zn", "Zn", "O", "O", "O", "O", "Zn", "Zn", "Zn", "Zn", "O", "O", "Zn", "O", "Zn", "Zn", "Zn", "O", "O", "B", "O", "O", "O", "B", "B", "B", "B", "B", "Ru", "Ru", "Ru", "Ru", "B", "B", "B", "B", "B", "B", "B", "B", "Ru", "Ru", "Ru", "Ru", "B", "B", "B", "B", "B", "B", "B", "B", "Ru", "Ru", "Ru", "Ru", "B", "B"], "cartesian_positions_angstrom": [[-6.012, 4.784, -15.108], [-6.008, 1.98, -15.094], [-4.786, 3.377, -14.592], [-4.791, 0.612, -14.59], [-0.953, 1.975, -13.802], [-0.956, 4.759, -13.797], [-2.595, 0.575, -13.751], [-2.634, 3.41, -13.74], [-5.363, 4.772, -13.143], [-5.369, 2.011, -13.112], [-0.549, 0.523, -12.599], [-0.619, 3.325, -12.561], [-3.179, 4.875, -12.233], [-3.064, 1.911, -11.698], [-0.52, 0.406, -11.192], [-0.958, 3.19, -11.184], [-3.284, 5.015, -10.894], [-4.715, 2.363, -10.865], [-1.463, 4.725, -10.101], [-6.389, 1.857, -10.071], [-4.456, 3.898, -9.826], [-1.605, 4.688, -8.215], [-0.025, 1.864, -8.167], [-4.844, 4.63, -8.151], [-3.265, 1.927, -8.162], [-3.231, 0.092, -7.57], [-1.68, 2.795, -7.523], [-6.459, -0.018, -7.509], [-4.854, 2.716, -7.407], [-3.233, 0.002, -5.585], [-4.871, 2.804, -5.48], [0.004, 0.0, -5.561], [-1.617, 2.814, -5.554], [-4.843, 4.69, -4.9], [-0.024, 1.865, -4.89], [-1.625, 4.677, -4.906], [-3.226, 1.861, -4.899], [-4.858, 4.675, -2.929], [0.0, 1.87, -2.929], [-1.619, 4.675, -2.929], [-3.239, 1.87, -2.929], [-3.239, 0.0, -2.296], [-4.858, 2.805, -2.296], [0.0, 0.0, -2.296], [-1.619, 2.805, -2.296], [-3.239, 0.0, -0.316], [-4.858, 2.805, -0.316], [0.0, 0.0, -0.316], [-1.619, 2.805, -0.316], [-4.858, 4.675, 0.316], [0.0, 1.87, 0.316], [-1.619, 4.675, 0.316], [-3.239, 1.87, 0.316], [-4.858, 4.675, 2.296], [0.0, 1.87, 2.296], [-1.619, 4.675, 2.296], [-3.239, 1.87, 2.296], [-3.239, 0.0, 2.929], [-4.858, 2.805, 2.929], [0.0, 0.0, 2.929], [-1.619, 2.805, 2.929], [-3.271, -0.008, 4.971], [-4.848, 2.831, 4.944], [0.006, -0.008, 4.959], [-1.615, 2.801, 4.948], [-4.878, 4.668, 5.624], [0.024, 1.869, 5.496], [-1.632, 4.682, 5.271], [-3.249, 1.869, 5.515], [-3.179, 1.887, 7.494], [0.022, 1.892, 7.469], [-1.571, 2.723, 8.066], [-4.924, 4.695, 7.647], [0.127, 0.2, 8.418], [-4.826, 2.834, 8.131], [-3.456, 0.166, 8.38], [-1.676, 4.677, 8.32], [-4.766, 1.477, 9.571], [-1.67, 4.572, 9.807], [-3.071, 4.749, 10.223], [-1.172, 3.263, 10.218], [-0.798, 0.051, 10.228], [-4.767, 1.661, 10.872], [-3.808, 4.552, 11.341], [-0.918, 3.095, 11.564], [-0.49, 0.202, 11.576], [-3.192, 1.661, 12.416], [-4.794, 3.072, 12.48], [-4.896, 0.305, 12.554], [-1.121, 1.66, 13.064], [-1.022, 4.478, 13.172], [-2.762, 3.188, 13.278], [-2.77, 0.184, 13.331], [-5.416, 4.458, 14.076], [-5.413, 1.699, 14.111], [-4.217, 0.25, 14.594], [-4.218, 3.103, 14.576], [-0.381, 1.678, 15.204], [-0.373, 4.469, 15.238], [-2.051, 0.26, 15.518], [-2.061, 3.076, 15.517], [-4.833, 1.679, 16.151], [-4.843, 4.48, 16.163], [-6.52, 0.279, 16.417], [-6.525, 3.071, 16.424], [-2.642, 1.672, 17.079], [-2.646, 4.476, 17.074], [-1.473, 0.274, 17.59], [-1.475, 3.069, 17.59], [-4.075, 1.672, 18.261], [-4.07, 4.479, 18.26], [-5.781, 0.271, 18.544], [-5.782, 3.069, 18.548], [-2.049, 1.673, 19.155], [-2.025, 4.481, 19.138], [-3.738, 0.271, 19.457], [-3.746, 3.078, 19.447]]}, "structure_relaxed_in_r2scan": {"lattice_angstrom": [[0.0, 5.61, 0.0], [-6.478, 0.0, 0.0], [-0.249, 2.462, 35.166]], "species": ["B", "B", "B", "B", "B", "B", "Ru", "Ru", "Ru", "Ru", "B", "B", "B", "Zn", "O", "O", "O", "O", "Zn", "Zn", "Zn", "O", "O", "O", "O", "Zn", "Zn", "Zn", "Zn", "O", "O", "O", "O", "Zn", "Zn", "Zn", "Zn", "O", "O", "O", "O", "Zn", "Zn", "Zn", "Zn", "O", "O", "O", "O", "Zn", "Zn", "Zn", "Zn", "O", "O", "O", "O", "Zn", "Zn", "Zn", "Zn", "O", "O", "O", "O", "Zn", "Zn", "Zn", "Zn", "O", "O", "Zn", "O", "Zn", "Zn", "Zn", "O", "O", "B", "O", "O", "O", "B", "B", "B", "B", "B", "Ru", "Ru", "Ru", "Ru", "B", "B", "B", "B", "B", "B", "B", "B", "Ru", "Ru", "Ru", "Ru", "B", "B", "B", "B", "B", "B", "B", "B", "Ru", "Ru", "Ru", "Ru", "B", "B"], "cartesian_positions_angstrom": [[-6.076, 4.801, -15.068], [-6.09, 2.003, -15.055], [-4.831, 3.402, -14.57], [-4.837, 0.63, -14.564], [-1.023, 1.994, -13.713], [-1.012, 4.79, -13.729], [-2.652, 0.594, -13.736], [-2.711, 3.447, -13.709], [-5.379, 4.781, -13.098], [-5.403, 2.027, -13.088], [-0.553, 0.558, -12.611], [-0.658, 3.351, -12.569], [-3.26, 4.914, -12.226], [-3.105, 1.939, -11.696], [-0.448, 0.386, -11.192], [-0.922, 3.217, -11.16], [-3.258, 5.101, -10.863], [-4.703, 2.384, -10.764], [-1.464, 4.741, -10.12], [-6.406, 1.862, -10.07], [-4.531, 4.024, -9.904], [-1.588, 4.678, -8.212], [-0.012, 1.857, -8.146], [-4.848, 4.628, -8.144], [-3.232, 1.894, -8.071], [-3.219, 0.055, -7.571], [-1.651, 2.796, -7.523], [-6.457, -0.017, -7.509], [-4.835, 2.718, -7.44], [-3.227, -0.018, -5.565], [-4.863, 2.795, -5.485], [0.012, -0.008, -5.548], [-1.604, 2.81, -5.532], [-4.839, 4.675, -4.907], [-0.009, 1.86, -4.898], [-1.615, 4.672, -4.908], [-3.22, 1.853, -4.92], [-4.858, 4.675, -2.929], [0.0, 1.87, -2.929], [-1.619, 4.675, -2.929], [-3.239, 1.87, -2.929], [-3.239, 0.0, -2.296], [-4.858, 2.805, -2.296], [0.0, 0.0, -2.296], [-1.619, 2.805, -2.296], [-3.239, 0.0, -0.316], [-4.858, 2.805, -0.316], [0.0, 0.0, -0.316], [-1.619, 2.805, -0.316], [-4.858, 4.675, 0.316], [0.0, 1.87, 0.316], [-1.619, 4.675, 0.316], [-3.239, 1.87, 0.316], [-4.858, 4.675, 2.296], [0.0, 1.87, 2.296], [-1.619, 4.675, 2.296], [-3.239, 1.87, 2.296], [-3.239, 0.0, 2.929], [-4.858, 2.805, 2.929], [0.0, 0.0, 2.929], [-1.619, 2.805, 2.929], [-3.283, -0.008, 4.959], [-4.86, 2.829, 4.926], [-0.007, -0.008, 4.94], [-1.625, 2.812, 4.931], [-4.894, 4.664, 5.64], [0.011, 1.871, 5.519], [-1.643, 4.689, 5.31], [-3.255, 1.878, 5.532], [-3.197, 1.903, 7.498], [-0.001, 1.896, 7.47], [-1.583, 2.704, 8.136], [-4.954, 4.691, 7.647], [0.127, 0.219, 8.478], [-4.85, 2.848, 8.179], [-3.478, 0.177, 8.36], [-1.682, 4.676, 8.313], [-4.827, 1.456, 9.555], [-1.728, 4.577, 9.798], [-3.152, 4.754, 10.141], [-1.258, 3.26, 10.23], [-0.873, 0.062, 10.245], [-4.846, 1.601, 10.887], [-3.958, 4.535, 11.212], [-0.986, 3.12, 11.593], [-0.488, 0.164, 11.588], [-3.196, 1.648, 12.435], [-4.768, 3.042, 12.467], [-4.91, 0.278, 12.558], [-1.163, 1.652, 13.122], [-0.96, 4.48, 13.17], [-2.708, 3.223, 13.157], [-2.725, 0.138, 13.26], [-5.348, 4.44, 14.096], [-5.376, 1.687, 14.109], [-4.174, 0.233, 14.6], [-4.176, 3.087, 14.581], [-0.325, 1.668, 15.219], [-0.298, 4.46, 15.26], [-2.008, 0.25, 15.522], [-2.015, 3.08, 15.522], [-4.769, 1.663, 16.16], [-4.768, 4.463, 16.179], [-6.454, 0.266, 16.408], [-6.458, 3.06, 16.414], [-2.577, 1.666, 17.074], [-2.578, 4.468, 17.08], [-1.398, 0.269, 17.588], [-1.403, 3.064, 17.588], [-4.006, 1.664, 18.262], [-4.006, 4.471, 18.267], [-5.688, 0.262, 18.526], [-5.698, 3.066, 18.539], [-1.992, 1.667, 19.146], [-1.967, 4.479, 19.142], [-3.672, 0.262, 19.436], [-3.679, 3.07, 19.426]]}}, {"contact_face": "(010)", "contact_strains_percent": [0.3, -2.2], "area_angstrom2": 45.4, "formula": "B53O45Ru24Zn40", "electron_barrier_eV": -0.96, "hole_barrier_eV": 3.46, "interface_energy_J_per_m2": 0.66, "rough_electron_barrier_at_the_opposite_face_eV": 0.36, "depth_of_the_deepest_atom_whose_bonding_differs_from_the_bulks_angstrom": 5.3, "k_mesh": [6, 4, 1], "largest_force_eV_per_angstrom": 0.081, "relaxation_settled": true, "thickest_mixed_layer_angstrom": 0.0, "contact_atoms": 77, "contact_atoms_over_3.6_angstrom_from_the_semiconductors": 48, "structure_from_the_learned_potential": {"lattice_angstrom": [[0.0, 5.61, 0.0], [-8.097, -2.805, 0.0], [-1.213, -2.692, 37.577]], "species": ["B", "B", "B", "B", "B", "B", "B", "B", "Ru", "Ru", "Ru", "Ru", "B", "B", "B", "B", "B", "B", "B", "B", "B", "O", "O", "O", "O", "O", "Zn", "Zn", "Zn", "Zn", "O", "O", "O", "O", "O", "Zn", "Zn", "Zn", "Zn", "Zn", "O", "O", "O", "O", "O", "Zn", "Zn", "Zn", "Zn", "Zn", "O", "O", "O", "O", "O", "Zn", "Zn", "Zn", "Zn", "Zn", "O", "O", "O", "O", "O", "Zn", "Zn", "Zn", "Zn", "Zn", "O", "O", "O", "O", "O", "Zn", "Zn", "Zn", "Zn", "Zn", "O", "O", "O", "O", "O", "Zn", "Zn", "Zn", "Zn", "Zn", "Zn", "O", "O", "Zn", "O", "O", "Zn", "Zn", "O", "Zn", "Zn", "O", "O", "O", "O", "O", "B", "B", "B", "B", "Ru", "Ru", "Ru", "Ru", "B", "B", "B", "B", "B", "B", "B", "B", "Ru", "Ru", "Ru", "Ru", "B", "B", "B", "B", "B", "B", "B", "B", "Ru", "Ru", "Ru", "Ru", "B", "B", "B", "B", "B", "B", "B", "B", "Ru", "Ru", "Ru", "Ru", "B", "B", "B", "B", "B", "B", "B", "B", "Ru", "Ru", "Ru", "Ru"], "cartesian_positions_angstrom": [[-1.638, 2.875, -15.288], [-5.669, 2.887, -15.279], [-5.66, 0.09, -15.251], [-1.617, 0.079, -15.247], [-6.776, -1.319, -14.75], [-2.735, 4.268, -14.756], [-6.78, 1.489, -14.746], [-2.736, 1.492, -14.724], [-0.749, 4.292, -13.945], [-0.741, 1.47, -13.933], [-4.815, 1.505, -13.919], [-4.812, -1.326, -13.913], [-2.756, 4.163, -13.031], [-6.82, -1.33, -12.993], [-6.804, 1.508, -12.984], [-2.73, 1.523, -12.975], [-5.737, 2.921, -12.355], [-7.718, 2.881, -12.302], [-1.783, 2.88, -12.3], [-6.474, 0.085, -12.127], [-3.196, 0.06, -12.132], [-5.26, 2.929, -11.048], [-1.33, 2.975, -10.998], [-8.091, -2.751, -10.902], [-3.297, -0.061, -10.78], [-6.377, 0.054, -10.729], [-1.62, 4.707, -10.152], [-0.057, 1.868, -10.117], [-4.79, -1.078, -10.079], [-6.436, 1.885, -9.959], [-1.599, 4.685, -8.225], [-8.081, -0.93, -8.2], [-4.864, -0.963, -8.168], [-6.502, 1.872, -8.079], [-3.24, 1.876, -8.069], [-3.235, 0.046, -7.559], [-1.666, 2.8, -7.552], [-4.798, 2.775, -7.474], [-6.465, -0.029, -7.484], [-0.04, 0.019, -7.474], [-6.477, -0.001, -5.536], [-3.236, -0.012, -5.559], [-4.869, 2.808, -5.504], [-0.009, 0.009, -5.531], [-1.602, 2.814, -5.558], [-0.007, 1.88, -4.897], [-4.846, -0.931, -4.901], [-6.483, 1.872, -4.9], [-1.633, 4.668, -4.904], [-3.226, 1.863, -4.926], [0.0, 1.87, -2.929], [-4.858, -0.935, -2.929], [-6.478, 1.87, -2.929], [-1.619, 4.675, -2.929], [-3.239, 1.87, -2.929], [-6.478, 0.0, -2.296], [-3.239, 0.0, -2.296], [-4.858, 2.805, -2.296], [0.0, 0.0, -2.296], [-1.619, 2.805, -2.296], [-6.478, 0.0, -0.316], [-3.239, 0.0, -0.316], [-4.858, 2.805, -0.316], [0.0, 0.0, -0.316], [-1.619, 2.805, -0.316], [0.0, 1.87, 0.316], [-4.858, -0.935, 0.316], [-6.478, 1.87, 0.316], [-1.619, 4.675, 0.316], [-3.239, 1.87, 0.316], [0.0, 1.87, 2.296], [-4.858, -0.935, 2.296], [-6.478, 1.87, 2.296], [-1.619, 4.675, 2.296], [-3.239, 1.87, 2.296], [-6.478, 0.0, 2.929], [-3.239, 0.0, 2.929], [-4.858, 2.805, 2.929], [0.0, 0.0, 2.929], [-1.619, 2.805, 2.929], [-6.463, 0.006, 4.929], [-3.232, -0.026, 4.949], [-4.859, 2.825, 4.908], [-0.003, 0.002, 4.953], [-1.64, 2.805, 4.958], [0.014, 1.887, 5.493], [-4.866, -0.947, 5.576], [-6.45, 1.877, 5.524], [-1.611, 4.673, 5.404], [-3.286, 1.849, 5.504], [0.153, 0.137, 8.11], [-6.431, 1.927, 7.491], [-0.031, 1.946, 7.479], [-1.726, 2.709, 8.018], [-4.861, -0.942, 7.569], [-3.321, 1.787, 7.472], [-6.458, 0.055, 8.085], [-4.811, 2.804, 8.273], [-1.521, 4.69, 8.139], [-3.29, -0.015, 8.258], [-1.0, 4.241, 10.104], [-7.088, 0.419, 9.902], [-5.465, 3.034, 10.111], [-2.686, 2.869, 9.868], [-3.674, 0.148, 10.23], [-7.839, -2.414, 10.215], [-6.613, 3.09, 10.768], [-6.917, 0.248, 11.179], [-2.788, 0.172, 11.182], [-2.85, 2.893, 11.167], [-4.802, 2.985, 12.154], [-4.855, 0.177, 12.177], [-0.901, 0.206, 12.131], [-0.823, 2.999, 12.286], [-6.89, 0.188, 12.904], [-6.9, 3.002, 12.838], [-2.854, 0.189, 12.973], [-2.851, 2.978, 12.914], [-7.99, 1.633, 13.437], [-7.97, -1.239, 13.444], [-3.955, 4.37, 13.471], [-3.961, 1.601, 13.48], [-6.024, 1.602, 14.357], [-6.019, -1.217, 14.365], [-1.974, 4.406, 14.397], [-1.972, 1.576, 14.402], [-3.931, 4.394, 15.305], [-7.972, -1.217, 15.284], [-3.934, 1.586, 15.307], [-7.974, 1.599, 15.283], [-2.828, 2.99, 15.819], [-6.872, 2.997, 15.806], [-2.831, 0.187, 15.827], [-6.871, 0.193, 15.796], [-4.791, 2.993, 16.721], [-0.74, 0.193, 16.714], [-4.795, 0.187, 16.724], [-0.735, 2.998, 16.711], [-2.823, 2.994, 17.627], [-6.875, 2.997, 17.621], [-2.827, 0.189, 17.632], [-6.873, 0.193, 17.619], [-3.944, 4.395, 18.144], [-7.991, -1.21, 18.139], [-3.944, 1.593, 18.145], [-7.99, 1.595, 18.139], [-1.978, 4.394, 19.05], [-6.028, -1.212, 19.049], [-1.978, 1.591, 19.051], [-6.027, 1.596, 19.05], [-3.944, 4.391, 19.96], [-7.992, -1.217, 19.957], [-3.944, 1.592, 19.96], [-7.992, 1.602, 19.957], [-2.828, 2.995, 20.482], [-6.88, 2.999, 20.485], [-2.834, 0.188, 20.468], [-6.88, 0.194, 20.466], [-4.794, 2.993, 21.38], [-0.752, 0.197, 21.386], [-4.802, 0.184, 21.366], [-0.745, 3.003, 21.359]]}, "structure_relaxed_in_r2scan": {"lattice_angstrom": [[0.0, 5.61, 0.0], [-8.097, -2.805, 0.0], [-1.199, -2.693, 37.549]], "species": ["B", "B", "B", "B", "B", "B", "B", "B", "Ru", "Ru", "Ru", "Ru", "B", "B", "B", "B", "B", "B", "B", "B", "B", "O", "O", "O", "O", "O", "Zn", "Zn", "Zn", "Zn", "O", "O", "O", "O", "O", "Zn", "Zn", "Zn", "Zn", "Zn", "O", "O", "O", "O", "O", "Zn", "Zn", "Zn", "Zn", "Zn", "O", "O", "O", "O", "O", "Zn", "Zn", "Zn", "Zn", "Zn", "O", "O", "O", "O", "O", "Zn", "Zn", "Zn", "Zn", "Zn", "O", "O", "O", "O", "O", "Zn", "Zn", "Zn", "Zn", "Zn", "O", "O", "O", "O", "O", "Zn", "Zn", "Zn", "Zn", "Zn", "Zn", "O", "O", "Zn", "O", "O", "Zn", "Zn", "O", "Zn", "Zn", "O", "O", "O", "O", "O", "B", "B", "B", "B", "Ru", "Ru", "Ru", "Ru", "B", "B", "B", "B", "B", "B", "B", "B", "Ru", "Ru", "Ru", "Ru", "B", "B", "B", "B", "B", "B", "B", "B", "Ru", "Ru", "Ru", "Ru", "B", "B", "B", "B", "B", "B", "B", "B", "Ru", "Ru", "Ru", "Ru", "B", "B", "B", "B", "B", "B", "B", "B", "Ru", "Ru", "Ru", "Ru"], "cartesian_positions_angstrom": [[-1.654, 2.884, -15.268], [-5.698, 2.894, -15.26], [-5.695, 0.092, -15.244], [-1.657, 0.088, -15.218], [-6.801, -1.315, -14.734], [-2.745, 4.268, -14.742], [-6.804, 1.493, -14.73], [-2.745, 1.516, -14.713], [-0.752, 4.302, -13.923], [-0.752, 1.48, -13.917], [-4.825, 1.503, -13.939], [-4.82, -1.319, -13.934], [-2.784, 4.153, -13.009], [-6.812, -1.326, -12.973], [-6.787, 1.516, -12.964], [-2.765, 1.555, -12.963], [-5.749, 2.926, -12.371], [-7.706, 2.886, -12.311], [-1.771, 2.882, -12.305], [-6.534, 0.09, -12.091], [-3.15, 0.067, -12.109], [-5.246, 2.933, -11.055], [-1.342, 2.963, -10.984], [-8.074, -2.755, -10.892], [-3.268, -0.054, -10.753], [-6.415, 0.054, -10.697], [-1.603, 4.699, -10.149], [-0.061, 1.857, -10.109], [-4.786, -1.066, -10.101], [-6.434, 1.903, -9.972], [-1.592, 4.68, -8.216], [-8.086, -0.934, -8.188], [-4.859, -0.965, -8.177], [-6.493, 1.872, -8.083], [-3.238, 1.877, -8.037], [-3.232, 0.038, -7.568], [-1.659, 2.8, -7.544], [-4.802, 2.782, -7.474], [-6.46, -0.029, -7.497], [-0.029, 0.015, -7.474], [-6.473, -0.005, -5.541], [-3.235, -0.017, -5.558], [-4.868, 2.807, -5.498], [-0.006, 0.005, -5.526], [-1.598, 2.813, -5.545], [-0.001, 1.879, -4.899], [-4.844, -0.932, -4.902], [-6.481, 1.867, -4.902], [-1.631, 4.669, -4.903], [-3.225, 1.86, -4.933], [0.0, 1.87, -2.929], [-4.858, -0.935, -2.929], [-6.478, 1.87, -2.929], [-1.619, 4.675, -2.929], [-3.239, 1.87, -2.929], [-6.478, 0.0, -2.296], [-3.239, 0.0, -2.296], [-4.858, 2.805, -2.296], [0.0, 0.0, -2.296], [-1.619, 2.805, -2.296], [-6.478, 0.0, -0.316], [-3.239, 0.0, -0.316], [-4.858, 2.805, -0.316], [0.0, 0.0, -0.316], [-1.619, 2.805, -0.316], [0.0, 1.87, 0.316], [-4.858, -0.935, 0.316], [-6.478, 1.87, 0.316], [-1.619, 4.675, 0.316], [-3.239, 1.87, 0.316], [0.0, 1.87, 2.296], [-4.858, -0.935, 2.296], [-6.478, 1.87, 2.296], [-1.619, 4.675, 2.296], [-3.239, 1.87, 2.296], [-6.478, 0.0, 2.929], [-3.239, 0.0, 2.929], [-4.858, 2.805, 2.929], [0.0, 0.0, 2.929], [-1.619, 2.805, 2.929], [-6.438, -0.003, 4.918], [-3.213, -0.04, 4.933], [-4.837, 2.815, 4.89], [0.018, -0.009, 4.948], [-1.617, 2.807, 4.942], [0.032, 1.886, 5.506], [-4.843, -0.962, 5.59], [-6.42, 1.868, 5.542], [-1.59, 4.671, 5.436], [-3.262, 1.842, 5.504], [0.224, 0.118, 8.107], [-6.347, 1.913, 7.499], [0.01, 1.935, 7.481], [-1.676, 2.676, 8.08], [-4.817, -0.974, 7.57], [-3.257, 1.758, 7.449], [-6.402, 0.038, 8.103], [-4.711, 2.78, 8.342], [-1.47, 4.673, 8.13], [-3.246, -0.034, 8.263], [-0.958, 4.272, 10.138], [-7.09, 0.411, 9.879], [-5.44, 3.046, 10.149], [-2.809, 2.875, 9.799], [-3.693, 0.164, 10.212], [-7.832, -2.441, 10.162], [-6.622, 3.091, 10.753], [-7.022, 0.233, 11.175], [-2.805, 0.223, 11.159], [-2.642, 2.861, 11.106], [-4.876, 2.989, 12.192], [-4.89, 0.183, 12.201], [-0.985, 0.245, 12.196], [-0.849, 3.019, 12.311], [-6.897, 0.206, 12.906], [-6.934, 3.021, 12.852], [-2.894, 0.196, 12.976], [-2.884, 2.985, 12.871], [-7.995, 1.652, 13.435], [-7.972, -1.217, 13.442], [-3.976, 4.383, 13.447], [-3.988, 1.605, 13.46], [-6.042, 1.617, 14.379], [-6.036, -1.209, 14.39], [-2.005, 4.435, 14.41], [-2.004, 1.579, 14.41], [-3.958, 4.405, 15.299], [-7.999, -1.21, 15.286], [-3.962, 1.611, 15.304], [-8.0, 1.612, 15.28], [-2.862, 3.009, 15.802], [-6.911, 3.004, 15.804], [-2.869, 0.202, 15.821], [-6.902, 0.204, 15.786], [-4.825, 3.013, 16.734], [-0.78, 0.197, 16.735], [-4.829, 0.208, 16.727], [-0.773, 3.002, 16.706], [-2.85, 3.007, 17.62], [-6.906, 3.003, 17.616], [-2.863, 0.204, 17.628], [-6.91, 0.198, 17.611], [-3.976, 4.409, 18.144], [-8.024, -1.201, 18.139], [-3.974, 1.609, 18.144], [-8.022, 1.597, 18.14], [-2.005, 4.41, 19.042], [-6.056, -1.209, 19.04], [-2.004, 1.607, 19.044], [-6.055, 1.602, 19.042], [-3.968, 4.405, 19.957], [-8.017, -1.208, 19.958], [-3.967, 1.609, 19.959], [-8.017, 1.605, 19.959], [-2.862, 3.008, 20.486], [-6.918, 3.004, 20.476], [-2.861, 0.201, 20.466], [-6.911, 0.199, 20.465], [-4.83, 3.007, 21.39], [-0.775, 0.2, 21.401], [-4.831, 0.2, 21.366], [-0.786, 3.005, 21.364]]}}], "notes_on_the_results": {"notes": ["in cell 2 one or more of the contact's atoms have at least four O neighbours, as in their oxide, which the mixed layer's thickness can miss; the barrier is that of this reacted interface", "in cells 1, 2 and 3 the two interfaces together hold much more O than the semiconductor's formula gives, as the search could add and remove atoms; a real contact with less O to draw on could have another barrier", "at electron barriers under 0.37 eV the Fermi level is inside r²SCAN's own conduction band, whose electrons may hold the barrier up", "in 1 of its 3 cells the two crystals have mixed, so the interface isn't abrupt: the barrier there is that of the mixed layer found, and not of the contact's own crystal and face, and the interface energy includes the heat of that reaction, as far as this thin cell and short search let it go", "the search could add or remove atoms at the chemical potentials given, as if from a reservoir, and the interface energy includes what that gained; had the two crystals been their only source, with pure elements left over, the same cells would give 1.90 J/m², or less if those elements reacted in turn"]}, "run_times": ["structure search with the learned potential PET-MAD, 3 runs (99 to 162 atoms): 575 to 1,050 s each on 16 vCPUs (AMD EPYC).", "r²SCAN relaxation in our DFT code, 3 runs (99 to 162 atoms): 105 to 798 s each on 16 vCPUs (AMD EPYC, Intel Xeon).", "r²SCAN single point in our DFT code (99 atoms): 217 s on 16 vCPUs (AMD EPYC).", "r²SCAN single point in our DFT code, 2 runs (117 to 162 atoms): 62 to 190 s each on 16 vCPUs (AMD EPYC)."]}